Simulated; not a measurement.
{"material": "amorphous As₂₇Ge₂₂Te₅₁", "family": "infrared chalcogenide glasses", "design": {"base": "Te", "second": "As", "second_percent": 27, "third": "Ge", "third_percent": 22, "fourth": null, "fourth_percent": 0}, "nominal_atomic_percent": {"As": 27.0, "Ge": 22.0, "Te": 51.0}, "method": "One cell of this glass, which learned potentials quenched from the melt and DFT then relaxed. One cell's values scatter about the glass's. The melts were cooled under a load, which was chosen to bring six trial glasses near their measured densities. So fast a quench leaves more disorder than a real glass has, and the composition may really crystallise or unmix. VASP then calculated the cells in r²SCAN+rVV10 at one k-point, without spin. A learned potential proposes how the ions follow a strain or a field, and directions in which it slides are pinned. That can leave one cell's modulus a fifth too high. The moduli are Voigt's averages, an upper bound. Neighbours are counted within 0.4 Å of the sum of their covalent radii but not across four-membered rings, and their means are over the atoms. The mean bond length averages each kind of bond's median. The formation energy is from the elements' crystals and molecules, with no correction. The electrons' responses are plain r²SCAN's. The spectrum is of independent electrons on a finer mesh, with the empty bands raised by HSE06's shift. Tauc's line is fitted where α is 100,000 to 400,000 per cm. The index is at 1550 nm, from that spectrum alone. The index leaves out the defects' absorption, below the Tauc gap or under 0.25 eV in r²SCAN. A nearly gapless cell's index can be a fifth from the others'.", "check_against_measurements": {"summary": "Against measurements on chalcogenide films and glasses, this method's mean error, and its root-mean-square error in a change, were: density 3% low and 4% (32 cases, and 1 with no value); Young's modulus 14% low and 20% (32 cases); index 7% high and 11% (18 cases); dielectric constant κ 4% high and 24% (8 cases, and 2 with no value); Tauc gap 22% low and 29% (27 cases). Over amorphous materials of all sorts, they were 1% high and 2% for 50 bond lengths, and 1% high and 13% for 53 coordination numbers. Between like materials the Tauc gap did no better than predicting no change. There were too few cases to judge dielectric constant κ. No formation energy or thermal conductivity was compared.", "properties": {"density": {"bar": "met", "least_change_taken_as_resolved": "10%"}, "Young's modulus": {"bar": "missed, with an error in a change of 20%, against a bar of 13% and 44% for predicting no change", "least_change_taken_as_resolved": "22%"}, "refractive index": {"bar": "missed, with an error in a change of 11%, against a bar of 3.5% and 22% for predicting no change", "least_change_taken_as_resolved": "13%"}, "mean bond length": {"bar": "missed, with an error in a change of 2.7% among films, against a bar of 2% and 22% for predicting no change", "least_change_taken_as_resolved": "4%"}, "mean coordination number": {"bar": "missed, with an error in a change of 13% (15% among films), against a bar of 10% and 69% for predicting no change", "least_change_taken_as_resolved": "17%"}}, "failed": {"Tauc gap, between like materials": "an error in a change of 29%, against a bar of 9% and 24% for predicting no change"}}, "atoms_in_the_cell": {"As": 26, "Ge": 22, "Te": 50}, "density_g_per_cm3": 5.365, "youngs_modulus_gpa": 25.045, "mean_coordination": 2.735, "mean_bond_length_angstrom": 2.621, "formation_energy_ev_per_atom": 0.073, "bulk_modulus_gpa": 19.287, "shear_modulus_gpa": 9.756, "failures": [], "structure_from_the_learned_potential": {"cubic_cell_side_angstrom": 14.514, "positions_angstrom": {"As": [[5.181, 14.254, 1.321], [12.623, 2.134, 6.521], [6.706, 10.817, 11.421], [3.649, 6.473, 8.965], [3.258, 8.856, 11.894], [4.98, 12.371, 14.265], [7.247, 12.646, 3.555], [0.493, 11.03, 9.668], [2.803, 6.884, 0.781], [0.006, 12.944, 12.61], [8.473, 5.116, 13.703], [12.214, 14.23, 6.513], [4.822, 14.338, 11.652], [6.46, 8.684, 0.316], [12.672, 11.523, 8.864], [6.12, 1.792, 6.539], [3.379, 10.179, 7.364], [7.26, 13.957, 11.781], [4.01, 7.356, 5.049], [7.497, 2.115, 4.473], [5.074, 1.256, 9.598], [14.286, 2.254, 8.425], [2.033, 10.446, 13.367], [4.103, 9.85, 5.006], [7.284, 12.13, 13.442], [14.398, 10.536, 12.035]], "Ge": [[11.711, 8.918, 14.413], [5.885, 12.629, 7.179], [1.854, 10.467, 4.11], [9.494, 3.265, 5.305], [5.264, 7.08, 7.232], [11.963, 9.19, 8.338], [2.964, 4.297, 8.056], [9.251, 9.363, 3.791], [12.161, 13.508, 12.077], [5.235, 6.712, 1.094], [14.446, 13.923, 5.491], [11.886, 2.755, 11.469], [8.438, 14.358, 4.965], [0.441, 9.393, 0.508], [2.079, 2.011, 4.32], [5.222, 4.821, 11.628], [12.268, 2.007, 13.771], [8.569, 7.48, 14.387], [9.666, 6.493, 7.835], [11.869, 5.387, 9.04], [5.684, 8.846, 12.492], [1.974, 4.63, 1.577]], "Te": [[4.268, 3.71, 5.853], [6.834, 6.95, 11.117], [9.358, 9.096, 8.081], [1.564, 0.74, 7.018], [12.919, 7.64, 10.123], [12.349, 5.366, 4.442], [12.815, 8.369, 5.987], [2.818, 6.373, 12.67], [10.999, 14.312, 14.284], [7.167, 10.906, 5.49], [11.042, 11.452, 10.95], [10.979, 14.101, 4.193], [1.04, 13.56, 10.246], [3.831, 1.311, 14.19], [0.271, 1.295, 13.986], [0.698, 8.451, 2.952], [4.595, 10.681, 1.759], [9.855, 8.772, 12.564], [6.104, 6.678, 3.555], [9.637, 5.934, 5.136], [8.206, 14.015, 7.547], [3.817, 2.846, 2.1], [0.743, 4.005, 13.823], [9.156, 11.475, 2.146], [7.718, 1.672, 13.037], [2.34, 12.369, 2.393], [7.207, 5.374, 7.593], [12.924, 11.111, 0.659], [7.09, 2.836, 10.299], [0.477, 4.586, 7.343], [11.516, 0.58, 10.118], [5.681, 9.399, 8.35], [13.964, 4.102, 10.811], [4.862, 14.372, 5.273], [0.345, 11.413, 6.011], [10.15, 4.627, 11.037], [12.074, 4.286, 0.506], [11.504, 2.714, 3.699], [4.361, 11.939, 10.66], [13.734, 7.343, 13.928], [2.898, 2.666, 10.125], [7.62, 0.595, 1.206], [6.017, 4.477, 14.364], [9.448, 3.878, 1.318], [10.351, 2.698, 7.703], [1.831, 7.972, 7.81], [0.107, 0.26, 3.082], [10.368, 7.672, 1.811], [11.607, 10.372, 4.509], [0.939, 4.573, 3.979]]}}, "structure_relaxed_by_dft": {"cubic_cell_side_angstrom": 14.538, "positions_angstrom": {"As": [[5.211, 14.25, 1.483], [12.341, 2.233, 6.255], [6.745, 10.903, 11.468], [3.759, 6.538, 8.916], [3.259, 8.887, 11.79], [4.887, 12.505, 14.263], [7.178, 12.498, 3.48], [0.691, 11.214, 9.753], [2.752, 6.965, 0.663], [14.438, 12.864, 12.803], [8.354, 5.221, 13.642], [12.033, 14.317, 6.542], [4.883, 14.423, 11.648], [6.387, 8.749, 0.32], [12.904, 11.513, 8.816], [5.985, 1.774, 6.571], [3.623, 10.357, 7.388], [7.319, 14.02, 11.835], [4.089, 7.485, 5.061], [7.266, 2.046, 4.443], [5.309, 1.25, 9.566], [14.062, 2.438, 8.216], [2.072, 10.452, 13.34], [4.226, 9.982, 4.979], [7.237, 12.2, 13.541], [14.451, 10.506, 12.011]], "Ge": [[11.707, 8.875, 14.476], [5.72, 12.513, 6.997], [1.899, 10.547, 4.182], [9.212, 3.341, 5.27], [5.416, 7.132, 7.207], [12.287, 9.119, 8.306], [3.017, 4.372, 7.962], [9.439, 9.331, 3.883], [12.111, 13.401, 12.117], [5.175, 6.761, 1.104], [14.337, 14.024, 5.641], [11.833, 2.639, 11.52], [8.278, 14.299, 4.921], [0.533, 9.31, 0.463], [1.87, 2.244, 4.454], [5.286, 4.839, 11.631], [12.164, 1.957, 13.884], [8.519, 7.572, 14.404], [9.829, 6.371, 7.875], [12.125, 5.321, 9.032], [5.651, 8.935, 12.507], [1.933, 4.718, 1.458]], "Te": [[4.31, 3.813, 5.764], [6.908, 6.993, 11.243], [9.655, 9.012, 8.104], [1.416, 0.746, 7.343], [13.178, 7.552, 10.148], [12.267, 5.358, 4.388], [13.136, 8.265, 5.974], [2.852, 6.411, 12.569], [11.013, 14.19, 14.389], [7.25, 10.8, 5.46], [11.137, 11.332, 10.817], [10.836, 14.019, 4.206], [0.982, 13.741, 10.547], [3.821, 1.371, 14.504], [0.122, 1.255, 14.205], [0.943, 8.426, 2.912], [4.477, 10.68, 1.617], [9.87, 8.87, 12.592], [6.157, 6.799, 3.515], [9.574, 5.998, 5.15], [7.913, 14.012, 7.539], [3.694, 2.931, 2.303], [0.951, 3.847, 13.713], [9.151, 11.379, 2.131], [7.751, 1.663, 13.2], [2.317, 12.416, 2.404], [7.27, 5.345, 7.75], [13.025, 11.017, 0.668], [7.293, 2.821, 10.389], [0.49, 4.712, 7.261], [11.298, 0.476, 10.216], [5.866, 9.421, 8.404], [14.139, 3.554, 10.678], [4.591, 14.424, 5.326], [0.503, 11.559, 6.167], [10.39, 4.749, 11.063], [11.946, 4.26, 0.597], [11.319, 2.67, 3.719], [4.465, 12.057, 10.576], [13.719, 7.278, 14.0], [3.107, 2.677, 9.978], [7.731, 0.328, 1.229], [5.968, 4.491, 14.419], [9.292, 3.959, 1.283], [10.139, 2.735, 7.647], [2.026, 8.126, 7.726], [0.036, 0.408, 3.237], [10.327, 7.606, 1.808], [11.906, 10.22, 4.448], [0.833, 4.793, 3.806]]}}, "run_times": ["melt and quench on a learned NEP in LAMMPS, and an anneal on PET-MAD-S 1.6, 6 runs (96 to 102 atoms): 670 to 713 s each on 4 vCPUs (Intel Xeon).", "r²SCAN+rVV10 relaxation in VASP, 6 runs (96 to 102 atoms): 452 to 2,444 s each on 16 vCPUs (AMD EPYC, Intel Xeon).", "r²SCAN response to a field in VASP, 3 runs (96 to 102 atoms): 1,798 to 3,105 s each on 16 vCPUs (AMD EPYC, Intel Xeon).", "r²SCAN+rVV10 force constants in VASP, 3 runs (96 to 102 atoms): 465 to 714 s each on 16 vCPUs (AMD EPYC).", "r²SCAN+rVV10 elastic constants in VASP, 6 runs (96 to 102 atoms): 564 to 1,083 s each on 16 vCPUs (AMD EPYC, Intel Xeon).", "HSE06 levels in VASP, 4 runs (96 to 102 atoms): 144 to 196 s each on 16 vCPUs (AMD EPYC, Intel Xeon).", "r²SCAN optical spectrum in VASP, 4 runs (96 to 102 atoms): 462 to 579 s each on 16 vCPUs (AMD EPYC).", "r²SCAN response to a field in VASP, with no result: 63 s on 16 vCPUs (AMD EPYC)."]}